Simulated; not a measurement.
{"formula": "CsMgTiBr6", "space_group": "C2", "property": "relaxed structure and formation energy", "method": {"name": "r²SCAN+U+rVV10 (U = 1.4 eV on Ti)", "program": "dft", "known_error": "On oxides and halides with a U in our tests, it missed measured formation enthalpies by 0.03 eV per atom and volumes by 2% on average. Its competing phases and elements may have used any of our builds. Put on one zero, their energies agreed within 0.13 meV per atom in nine of ten, but about one magnetic run in fifty ended in another state."}, "notes": ["A learned potential took the relaxation's first steps, and DFT finished it. No distortion of lower symmetry was looked for, except any that an order of spins or orbitals brings, so the crystal may be unstable against one.", "The hull is built from a list of measured and predicted phases of these elements, in the same method. Most of those were relaxed by a learned potential and then loosely by DFT, which in a few left the potential's cell as it was.", "The energies of the metals with a U, and of O₂, F₂ and Cl₂, each have a shift that is fitted to measured formation enthalpies.", "A label such as Br1 counts that element's sites, in the structure's order.", "The crystal's structure is within 0.1 Å of space group P312.", "The formation energy is relative to bcc Cs, hcp Mg, Ti's fitted energy and solid Br₂.", "Our list of phases has no other structure of this formula, so none was compared.", "In our tests on five chlorides and bromides, the gap in r²SCAN with a U was up to 1.5 eV too narrow.", "r²SCAN+U+rVV10 can choose the wrong magnetic order, or give one to a crystal that really has none.", "A U can give moments to a compound with one d electron that really has none, as it does the metal SrVO₃, and VO₂, whose ions really pair.", "With a U, an order of the d orbitals can distort a crystal far more than it really does."], "caution": "Some of these results are doubtful; see the notes after them.", "values": {"formation_energy_eV_per_atom": -1.653, "energy_above_hull_meV_per_atom": 51, "band_gap_eV": 1.73, "gap_is_direct": true, "least_direct_gap_eV": 1.73, "density_g_per_cm3": 3.52, "volume_Å3_per_atom": 35.9, "magnetic_order": "ferromagnetic", "kind_of_order_is_decided_in_this_method": false, "net_moment_μB_per_formula_unit": 1.0, "dimensions_of_bonding": 3, "is_polar": false, "nearest_neighbours_Å": {"Ti–Br": 2.59, "Mg–Br": 2.64, "Cs–Br": 3.56}, "neighbours": {"Cs": "6 Br (4 at 3.56 and 2 at 3.57 Å)", "Mg": "6 Br (2 at 2.64, 2 at 2.66 and 2 at 2.67 Å) [MgBr₆ octahedron, angles 82 to 98°]", "Ti": "6 Br (2 at 2.59, 2 at 2.60 and 2 at 2.62 Å) [TiBr₆ octahedron, angles 84 to 96°]", "Br1": "1 Ti at 2.60 Å, 1 Mg at 2.67 Å and 1 Cs at 3.56 Å", "Br2": "1 Ti at 2.59 Å, 1 Mg at 2.66 Å and 1 Cs at 3.57 Å", "Br3": "1 Ti at 2.62 Å, 1 Mg at 2.64 Å and 1 Cs at 3.56 Å"}, "shortest_distances_of_other_pairs_Å": {"Mg–Ti": 3.9}, "lowest_mixture_of_other_formulas": [{"formula": "Cs3Ti2Br9", "space_group": "Cmc2_1", "share_of_atoms": 0.389, "formation_energy_eV_per_atom": -1.778, "structure_is_by_analogy": true}, {"formula": "MgBr2", "space_group": "P-3m1", "share_of_atoms": 0.333, "formation_energy_eV_per_atom": -1.71, "structure_is_from": "the Materials Project"}, {"formula": "CsTi2Br7", "space_group": "P2_1/m", "share_of_atoms": 0.278, "formation_energy_eV_per_atom": -1.596, "structure_is_by_analogy": true}], "energy_above_that_mixture_meV_per_atom": 51}, "structure": {"cell": {"a": 6.791, "b": 11.723, "c": 8.117, "beta": 90.33}, "sites": [["Cs", "2a", 0, 0, 0], ["Mg", "2b", 0, 0.3304, 0.5], ["Ti", "2b", 0, 0.6669, 0.5], ["Br", "4c", 0.1356, 0.5027, 0.6831], ["Br", "4c", 0.1775, 0.8154, 0.6841], ["Br", "4c", 0.1897, 0.1824, 0.6882]], "relaxed_in": "r²SCAN+U+rVV10 (U = 1.4 eV on Ti)", "before_relaxation": {"source": "a calculated one from the Alexandria database", "space_group": "P312", "cell": {"a": 6.926, "c": 8.189}, "sites": [["Cs", "1a", 0, 0, 0], ["Mg", "1d", "1/3", "2/3", 0.5], ["Ti", "1f", "2/3", "1/3", 0.5], ["Br", "6l", 0.3809, 0.0096, 0.315]]}}, "notes_on_the_results": {"notes": ["Another state ties with parallel spins, which are shown by convention.", "The lowest orders that were compared lie within 1 meV per magnetic atom of each other, so in this method the crystal would order only below about 10 K, if at all, unless other pairs of spins couple more strongly.", "The crystal's relaxation began in space group P312 with 9 atoms in the primitive cell, and didn't keep that symmetry.", "Through its 6 Br, Mg shares edges with 3 Ti. Through its 6 Br, Ti shares edges with 3 Mg. That count leaves out Cs.", "The magnetic order is undecided, since the lowest states are too close to rank with confidence.", "The gap depends on the order: in r²SCAN+U+rVV10 and on the same k-points, another state, with opposed spins and no net moment, has a gap that is 0.12 eV wider.", "Occupations of the d shells' natural orbitals, out of 1 for each spin, with U = 1.4 eV on Ti: Ti, majority 0.99, 0.29, 0.25, 0.10 × 2 and minority 0.24, 0.23, 0.08 × 2, 0.06.", "The electrons with a U may settle in several states, and this is the lowest that a search found in this cell. The orbitals with a U have less symmetry than the starting structure, and the atoms were free to follow.", "The band gap is direct, at the zone-boundary point k = (0.5, 0.5, −0.5). Both edges of the gap belong to the majority spin. The valence bands are as high at a point near k = (0.49, 0.03, −0.48), to within 0.01 eV. Here k is in the reciprocal axes of the conventional cell."]}, "run_times": {"relaxation_and_ground_state": ["The learned potential PET-MAD, first guess at the structure, which DFT may not use (9 atoms): 12 s on 4 vCPUs (AMD EPYC).", "r²SCAN+U+rVV10 single point, 15 runs: from 13 s (9 atoms, 3×3×3 k-mesh, light settings) to 40 s (9 atoms, 36 k-points, spin-polarised) on 4 vCPUs (Intel Xeon), summing to 6.6 min.", "r²SCAN+U+rVV10 single point, 2 runs (18 atoms, 12 k-points, spin-polarised, light settings): 16 s each on 16 vCPUs (Intel Xeon).", "r²SCAN+U+rVV10 search for the lowest filling of the orbitals, 3 runs (9 atoms, 12 k-points, spin-polarised, light settings): 30 s to 4.7 min each on 4 vCPUs (Intel Xeon), summing to 7.9 min.", "r²SCAN+U+rVV10 relaxation, 6 runs (spin-polarised): from 22 s (9 atoms, 32 k-points, 2 steps) to 58 s (18 atoms, 72 k-points, 2 steps) on 16 vCPUs, summing to 3.3 min.", "r²SCAN+U+rVV10 single point with band energies, 2 runs (9 atoms, 144 k-points, spin-polarised): 16 s (bands at 78 k-points) and 34 s (bands at 43 k-points) on 16 vCPUs.", "Together these used 2.2 vCPU-hours."]}}